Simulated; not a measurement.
{"formula": "ScPdZn", "space_group": "I4mm", "property": "orbital make-up of the electronic states", "method": {"name": "r²SCAN, with Löwdin's projections of the states", "program": "our DFT code", "known_error": "In our tests on 61 crystals, our DFT code and VASP agreed within 0.05 eV on a centre and 1 point on a share nine times in ten, but another choice of orbitals often changes a share by 10 to 60% of itself, and typically moves a centre by 0.1 eV, or by 0.3 for an early metal's d and 0.7 for a metal's p."}, "notes": ["Our DFT code projects the states on free atoms' orbitals, made orthogonal by Löwdin's method, and our own script averages over energy, so counts and shares are approximate.", "A shell's centre is the mean energy of the middle 80% of its filled states, over all its element's atoms, and its marks are the means around their 10% and 90% points. Its count includes its share of the bonds, so a formally empty shell has one too.", "In our tests against measurement (in arXiv:1505.05245 and arXiv:2007.11150), r²SCAN put the d states of Zn and Cd 1.6 to 3.2 eV too high.", "Energies are from the Fermi level, and states are counted down to −12 eV, or −17 for Sc 3d and Zn 3d. A shell may have gaps between its marks, so its centre is a mean and needn't be a level. Weight in a distant band can pull a mark far out, and the centre too.", "Densities of states are of both spins, and are converged to about 5%, except beside narrow peaks and in dips. Those at the Fermi level are averaged over about 0.1 eV, so beside a steep edge they take in its tail.", "The d shell of Sc is wide enough to take in part of the neighbours' states, so its weight in the filled states and at the Fermi level can be too high."], "caution": "Some of these results are doubtful; see the notes after them.", "structure": {"cell": {"a": 3.388, "c": 8.651}, "sites": [["Sc", "2a", 0, 0, 0], ["Pd", "2a", 0, 0, 0.3336], ["Zn", "2a", 0, 0, 0.6768]], "relaxed_in": "r²SCAN", "starting_structure": "a calculated one from the Alexandria database"}, "values": {"filled_shells": {"Sc 3d": {"electrons_per_atom": 2.0, "centre_eV": -2.13, "lower_mark_eV": -5.1, "upper_mark_eV": -0.4}, "Pd 4d": {"electrons_per_atom": 9.4, "centre_eV": -3.42, "lower_mark_eV": -4.5, "upper_mark_eV": -2.3}, "Zn 3d": {"electrons_per_atom": 9.9, "centre_eV": -7.48, "lower_mark_eV": -7.6, "upper_mark_eV": -7.3}}, "states_at_the_fermi_level_per_eV_per_atom": 0.37, "mean_states_per_eV_per_atom_in_ranges_from_the_fermi_level": {"−1.5 to 0 eV": 0.53, "−0.3 to 0 eV": 0.35, "0 to 0.3 eV": 0.38, "0 to 1.5 eV": 0.5}, "shares_at_the_fermi_level_percent": {"Sc 3d": 43, "Pd 4d": 11, "the rest": 46}, "states_at_the_fermi_level_per_eV_per_atom_of_its_element": {"Sc 3d": 0.47, "Pd 4d": 0.12, "Zn 3d": 0.003}}, "ground_state": {"method": "r²SCAN", "program": "our DFT code", "energy_above_hull_meV_per_atom": 28, "magnetic_order": "none"}, "notes_on_the_results": {"notes": ["Within 1.5 eV of the Fermi level the density of states, per eV and atom and averaged over about 0.1 eV, is highest (0.87) at −1.25 eV. It stays above half of that from −1.43 to −0.38 eV. Within 1.5 eV of the Fermi level it is lowest (0.24) at +0.55 eV.", "The rest of the states lies in shells that aren't named, such as most elements' outer s, or in no orbital, as between the atoms. At the Fermi level it is so large that the named shells are a poor description. Most metals' empty p shells aren't projected on, so their neighbours' counts and shares take in part of that weight.", "The remaining notes are on the crystal's structure and ground state.", "The crystal lies 28 meV per atom above another structure of this formula, one from the Materials Project in space group Cmcm."]}, "run_times": {"this_property": ["Our DFT code, r²SCAN single point with density of states (3 atoms, 11×11×11 k-mesh, 21×21×21 k-mesh for the density of states): 30 s on 4 vCPUs (AMD EPYC)."]}}